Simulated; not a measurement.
{"formula": "K2B4O7", "space_group": "P-1", "property": "relaxed structure and formation energy", "method": {"name": "r²SCAN", "program": "dft", "known_error": "On oxides and halides in our tests, it missed measured formation enthalpies by 0.07 eV per atom and volumes by 1% on average. Its competing phases and elements may have used any of our builds. Put on one zero, their energies agreed within 0.13 meV per atom in nine of ten, but about one magnetic run in fifty ended in another state."}, "notes": ["A learned potential took the relaxation's first steps, and DFT finished it. No distortion of lower symmetry was looked for, except any that an order of spins or orbitals brings, so the crystal may be unstable against one.", "The hull is built from a list of measured and predicted phases of these elements, in the same method. Most of those were relaxed by a learned potential and then loosely by DFT, which in a few left the potential's cell as it was.", "A label such as K1 counts that element's sites, in the structure's order.", "The formation energy is relative to bcc K, α-rhombohedral B and O₂ molecules.", "Our list of phases has no other structure of this formula, so none was compared.", "The gap in r²SCAN is typically 20 to 30% too narrow, by our tests."], "values": {"formation_energy_eV_per_atom": -2.569, "energy_above_hull_meV_per_atom": 0, "cohesive_energy_eV_per_atom": 6.13, "band_gap_eV": 5.51, "gap_is_direct": false, "least_direct_gap_eV": 5.55, "density_g_per_cm3": 2.5, "volume_Å3_per_atom": 11.94, "magnetic_order": "none", "dimensions_of_bonding": 3, "is_polar": false, "nearest_neighbours_Å": {"B–O": 1.36, "K–O": 2.64}, "neighbours": {"K1": "8 O (6 at 2.64 to 2.84 and 2 at 3.24 to 3.25 Å) [2 more O at 3.49 to 3.55 Å]", "K2": "8 O at 2.67 to 3.37 Å [2 more O at 3.49 to 3.54 Å]", "K3": "10 O at 2.72 to 3.38 Å and 1 K at 3.40 Å [1 more O at 3.64 Å]", "K4": "8 O at 2.65 to 2.93 Å [1 more O at 3.34 Å]", "B1, B4, B7 and B8": "4 O at 1.43 to 1.50 Å", "B2, B3, B5 and B6": "3 O at 1.36 to 1.38 Å", "O1 and O9": "2 B at 1.37 to 1.50 Å (117 to 121° apart) and 3 K (1 at 2.65 to 2.67 and 2 at 2.99 to 3.35 Å)", "O2 and O11": "2 B at 1.37 to 1.50 Å (120 to 138° apart) and 3 K (2 at 2.81 to 2.90 and 1 at 3.25 to 3.38 Å)", "O3, O4, O5, O7, O8 and O12": "2 B at 1.36 to 1.50 Å (117 to 131° apart) and 2 K at 2.64 to 3.08 Å", "O6": "2 B at 1.36 and 1.49 Å (128° apart) and 2 K at 2.70 and 3.07 Å", "O10": "2 B at 1.44 and 1.46 Å (110° apart) and 3 K (1 at 2.76, 1 at 2.78 and 1 at 3.34 Å)", "O13": "2 B at 1.38 and 1.50 Å (117° apart) and 3 K (1 at 2.73, 1 at 2.81 and 1 at 2.99 Å)", "O14": "2 B at 1.36 and 1.44 Å (132° apart) and 1 K at 2.66 Å"}, "shortest_distances_of_other_pairs_Å": {"K–B": 3.07, "K–K": 3.28}, "lowest_mixture_of_other_formulas": [{"formula": "KB3O5", "space_group": "P2_1/c", "share_of_atoms": 0.692, "formation_energy_eV_per_atom": -2.587, "structure_is_from": "the Materials Project"}, {"formula": "KBO2", "space_group": "R-3c", "share_of_atoms": 0.308, "formation_energy_eV_per_atom": -2.467, "structure_is_from": "the Materials Project"}], "energy_above_that_mixture_meV_per_atom": -19}, "measured": ["Measured at an unlisted temperature: a = 6.484 Å, b = 9.604 Å, c = 10.413 Å, α = 89.28°, β = 77.25° and γ = 78.75° (Krogh-Moe, Acta Crystallographica B 28, 3089, 1972; COD 2107366). The relaxed volume is 0.1% larger. In the measured cell, the relaxed fractional coordinates put every atom within 0.06 Å of its measured place.", "Measured on K2B4O7 (phase not stated): formation enthalpy -796.9 kcal/mol (polycrystal, 298 K, solution calorimetry).", "Measured on K2B4O7 (phase not stated): formation enthalpy -3326.3 kJ/mol, or -2.6519 eV/atom (298 K).", "Measured: volume 11.92 Å³/atom (diffraction)."], "structure": {"cell": {"a": 6.5, "b": 9.599, "c": 10.398, "alpha": 89.38, "beta": 77.34, "gamma": 78.8}, "sites": [["K", "2i", 0.1293, 0.1254, 0.0414], ["K", "2i", 0.1628, 0.5226, 0.1275], ["K", "2i", 0.2474, 1.0035, 0.4053], ["K", "2i", 0.2897, 0.6268, 0.5027], ["B", "2i", 0.0492, 0.1536, 0.7313], ["B", "2i", 0.1684, 0.3006, 0.5461], ["B", "2i", 0.3094, 0.9104, 0.7295], ["B", "2i", 0.3141, 0.3128, 0.7484], ["B", "2i", 0.3672, 0.8084, 0.1577], ["B", "2i", 0.3756, 0.5556, 0.8126], ["B", "2i", 0.3841, 0.2986, 0.3148], ["B", "2i", 0.4437, 0.7775, 0.9059], ["O", "2i", 0.0124, 0.2292, 0.6093], ["O", "2i", 0.1523, 0.8693, 0.1822], ["O", "2i", 0.1555, 0.231, 0.8044], ["O", "2i", 0.1755, 0.0111, 0.677], ["O", "2i", 0.1807, 0.321, 0.4135], ["O", "2i", 0.2689, 0.4454, 0.8312], ["O", "2i", 0.3006, 0.9021, 0.8619], ["O", "2i", 0.3006, 0.3515, 0.6104], ["O", "2i", 0.3286, 0.6552, 0.9138], ["O", "2i", 0.3516, 0.2554, 0.19], ["O", "2i", 0.4557, 0.8148, 0.6395], ["O", "2i", 0.4601, 0.763, 0.2611], ["O", "2i", 0.4729, 0.4326, 0.3006], ["O", "2i", 0.4886, 0.8026, 0.0326]], "relaxed_in": "r²SCAN", "before_relaxation": {"source": "a measured one from the Crystallography Open Database", "space_group": "P-1", "cell": {"a": 6.484, "b": 9.604, "c": 10.413, "alpha": 89.28, "beta": 77.25, "gamma": 78.75}, "sites": [["K", "2i", 0.1306, 0.1249, 0.0414], ["K", "2i", 0.1639, 0.52, 0.1255], ["K", "2i", 0.2508, 0.9988, 0.4071], ["K", "2i", 0.2876, 0.6257, 0.5026], ["B", "2i", 0.0498, 0.1547, 0.7321], ["B", "2i", 0.1685, 0.3, 0.5461], ["B", "2i", 0.3088, 0.9112, 0.7296], ["B", "2i", 0.3134, 0.3137, 0.7492], ["B", "2i", 0.3668, 0.8075, 0.1562], ["B", "2i", 0.3747, 0.5566, 0.8119], ["B", "2i", 0.3839, 0.2978, 0.3157], ["B", "2i", 0.4431, 0.7772, 0.9055], ["O", "2i", 0.0119, 0.23, 0.6102], ["O", "2i", 0.1519, 0.8687, 0.181], ["O", "2i", 0.1553, 0.2313, 0.8057], ["O", "2i", 0.1762, 0.0121, 0.6775], ["O", "2i", 0.1803, 0.3206, 0.4147], ["O", "2i", 0.2669, 0.4467, 0.8306], ["O", "2i", 0.2982, 0.9015, 0.8621], ["O", "2i", 0.3034, 0.3501, 0.6101], ["O", "2i", 0.329, 0.6545, 0.9134], ["O", "2i", 0.351, 0.2554, 0.1907], ["O", "2i", 0.4554, 0.8167, 0.639], ["O", "2i", 0.4593, 0.7619, 0.2593], ["O", "2i", 0.4749, 0.431, 0.3019], ["O", "2i", 0.4884, 0.8023, 0.0314]]}}, "notes_on_the_results": {"notes": ["Through its 3 to 4 O, each B shares corners with 3 to 4 B (B–O–B 110 to 138°). That count leaves out K.", "The relaxed crystal is itself among the listed phases, one from the Materials Project, and the Materials Project or the COD lists a sample in its space group.", "No moments survive from a start with parallel spins.", "The band gap is indirect, from a point near k = (0.46, 0.38, 0.25) to Γ. The least direct gap lies at Γ. Here k is in the reciprocal axes of the conventional cell."]}, "run_times": {"relaxation_and_ground_state": ["The learned potential PET-MAD, first guess at the structure, which DFT may not use (52 atoms): 28 s on 4 vCPUs (Intel Xeon).", "r²SCAN single point, 2 runs (52 atoms): 15 s (18 k-points, spin-polarised) and 38 s (72 k-points) on 16 vCPUs (AMD EPYC).", "r²SCAN relaxation (52 atoms, 18 k-points, 5 steps): 20 s on 16 vCPUs (Intel Xeon).", "r²SCAN single point with band energies, 2 runs (52 atoms, 18 k-points): 18 s (bands at 22 k-points) and 4.2 min (bands at 74 k-points) on 16 vCPUs (Intel Xeon).", "Together these used 93 vCPU-minutes."]}}